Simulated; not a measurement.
{"formula": "PbBr2", "space_group": "Pnma", "property": "infrared spectrum", "method": {"name": "r²SCAN+rVV10, from the harmonic vibrations at Γ and the Born charges, with the response to a field in r²SCAN", "program": "dft", "known_error": "In our tests of r²SCAN on 200 measured infrared and Raman lines of 41 crystals, half of the frequencies were within 1.6% and nine in ten within 7%, soft ones worst, but no intensity was compared with a measurement."}, "notes": ["By symmetry, the optical modes are 6Ag + 3B1g + 6B2g + 3B3g, seen in Raman spectra alone; 5B1u + 2B2u + 5B3u, seen in infrared spectra alone; and 3Au, seen in neither.", "Only a few kinds of bond are examined in naming a mode's motion, so it may also stretch others.", "The lines are at their harmonic, transverse frequencies. Stability away from Γ wasn't calculated. Intensities are areas, averaged over directions and for a mole of the formula as it's written. A relative one has the largest as 100, and is null where symmetry forbids the line. Brackets give the direction of the field that is absorbed. Only the main shares of the kinetic energy are given.", "The values leave out spin–orbit coupling.", "The remaining notes are on the crystal's structure and ground state.", "Without spin–orbit coupling, the gap in r²SCAN+rVV10 of a halide of Tl or Pb is typically about 10% too narrow.", "With spin–orbit coupling a gap in r²SCAN+rVV10 is usually too narrow, so it needn't be nearer the real one than the gap without."], "values": {"infrared_active_lines": 12, "strongest_line_cm-1": 51, "its_intensity_km_per_mol": 162, "total_intensity_km_per_mol": 448, "highest_polar_longitudinal_frequency_cm-1": 151, "lines": [{"frequency_cm-1": 21, "symmetry": "B1u (∥ c)", "relative_intensity": 1, "raman_active": false, "kinetic_energy": "Pb 57%, Br 43%"}, {"frequency_cm-1": 25, "symmetry": "Au", "relative_intensity": null, "raman_active": false, "kinetic_energy": "Pb 87%"}, {"frequency_cm-1": 27, "symmetry": "B1g", "relative_intensity": null, "raman_active": true, "kinetic_energy": "Pb 97%"}, {"frequency_cm-1": 33, "symmetry": "B3g", "relative_intensity": null, "raman_active": true, "kinetic_energy": "Pb 96%"}, {"frequency_cm-1": 39, "symmetry": "Ag", "relative_intensity": null, "raman_active": true, "kinetic_energy": "Pb 86%"}, {"frequency_cm-1": 41, "symmetry": "B3u (∥ a)", "relative_intensity": 43, "raman_active": false, "kinetic_energy": "Br 51%, Pb 49%"}, {"frequency_cm-1": 51, "symmetry": "B2u (∥ b)", "relative_intensity": 100, "raman_active": false, "kinetic_energy": "Br 59%, Pb 41%", "motion": "stretches Pb–Br"}, {"frequency_cm-1": 55, "symmetry": "B1u (∥ c)", "relative_intensity": 0, "raman_active": false, "kinetic_energy": "Br 59%, Pb 41%", "motion": "stretches Pb–Br"}, {"frequency_cm-1": 57, "symmetry": "Ag", "relative_intensity": null, "raman_active": true, "kinetic_energy": "Pb 85%"}, {"frequency_cm-1": 63, "symmetry": "B2g", "relative_intensity": null, "raman_active": true, "kinetic_energy": "Pb 80%, Br 20%"}, {"frequency_cm-1": 68, "symmetry": "B3u (∥ a)", "relative_intensity": 39, "raman_active": false, "kinetic_energy": "Pb 55%, Br 45%", "motion": "stretches Pb–Br"}, {"frequency_cm-1": 75, "symmetry": "B2g", "relative_intensity": null, "raman_active": true, "kinetic_energy": "Pb 58%, Br 42%"}, {"frequency_cm-1": 76, "symmetry": "Ag", "relative_intensity": null, "raman_active": true, "kinetic_energy": "Br 82%, Pb 18%", "motion": "stretches Pb–Br"}, {"frequency_cm-1": 78, "symmetry": "Au", "relative_intensity": null, "raman_active": false, "kinetic_energy": "Br 89%", "motion": "stretches Pb–Br"}, {"frequency_cm-1": 84, "symmetry": "B3u (∥ a)", "relative_intensity": 10, "raman_active": false, "kinetic_energy": "Br 96%", "motion": "stretches Pb–Br"}, {"frequency_cm-1": 85, "symmetry": "B1u (∥ c)", "relative_intensity": 66, "raman_active": false, "kinetic_energy": "Br 60%, Pb 40%", "motion": "stretches Pb–Br"}, {"frequency_cm-1": 86, "symmetry": "B2g", "relative_intensity": null, "raman_active": true, "kinetic_energy": "Br 60%, Pb 40%", "motion": "stretches Pb–Br"}, {"frequency_cm-1": 91, "symmetry": "B1g", "relative_intensity": null, "raman_active": true, "kinetic_energy": "Br 100%"}, {"frequency_cm-1": 92, "symmetry": "B3g", "relative_intensity": null, "raman_active": true, "kinetic_energy": "Br 99%"}, {"frequency_cm-1": 101, "symmetry": "Au", "relative_intensity": null, "raman_active": false, "kinetic_energy": "Br 97%"}, {"frequency_cm-1": 102, "symmetry": "Ag", "relative_intensity": null, "raman_active": true, "kinetic_energy": "Br 97%"}, {"frequency_cm-1": 106, "symmetry": "B3u (∥ a)", "relative_intensity": 0, "raman_active": false, "kinetic_energy": "Br 80%, Pb 20%"}, {"frequency_cm-1": 109, "symmetry": "B2g", "relative_intensity": null, "raman_active": true, "kinetic_energy": "Br 91%", "motion": "stretches Pb–Br"}, {"frequency_cm-1": 111, "symmetry": "Ag", "relative_intensity": null, "raman_active": true, "kinetic_energy": "Br 96%", "motion": "stretches Pb–Br"}, {"frequency_cm-1": 117, "symmetry": "B2u (∥ b)", "relative_intensity": 7, "raman_active": false, "kinetic_energy": "Br 98%"}, {"frequency_cm-1": 118, "symmetry": "B1u (∥ c)", "relative_intensity": 2, "raman_active": false, "kinetic_energy": "Br 99%", "motion": "stretches Pb–Br"}, {"frequency_cm-1": 120, "symmetry": "B2g", "relative_intensity": null, "raman_active": true, "kinetic_energy": "Br 95%"}, {"frequency_cm-1": 122, "symmetry": "B1g", "relative_intensity": null, "raman_active": true, "kinetic_energy": "Br 97%", "motion": "stretches Pb–Br"}, {"frequency_cm-1": 124, "symmetry": "B3g", "relative_intensity": null, "raman_active": true, "kinetic_energy": "Br 97%"}, {"frequency_cm-1": 124, "symmetry": "Ag", "relative_intensity": null, "raman_active": true, "kinetic_energy": "Br 97%"}, {"frequency_cm-1": 127, "symmetry": "B2g", "relative_intensity": null, "raman_active": true, "kinetic_energy": "Br 91%"}, {"frequency_cm-1": 130, "symmetry": "B1u (∥ c)", "relative_intensity": 8, "raman_active": false, "kinetic_energy": "Br 95%"}, {"frequency_cm-1": 150, "symmetry": "B3u (∥ a)", "relative_intensity": 0, "raman_active": false, "kinetic_energy": "Br 85%", "motion": "stretches Pb–Br"}]}, "structure": {"cell": {"a": 8.004, "b": 4.725, "c": 9.58}, "sites": [["Pb", "4c", 0.2344, 0.25, 0.0895], ["Br", "4c", 0.0172, 0.25, 0.8384], ["Br", "4c", 0.1419, 0.25, 0.4206]], "relaxed_in": "r²SCAN+rVV10", "starting_structure": "a measured one from the Crystallography Open Database"}, "ground_state": {"method": "r²SCAN+rVV10", "program": "dft", "energy_above_hull_meV_per_atom": 0, "magnetic_order": "none"}, "notes_on_the_results": {"notes": ["The Born charges, as means over directions and each element's atoms, are 3.69 for Pb and −1.85 for Br."]}, "run_times": {"this_property": ["r²SCAN+rVV10 finite-difference Γ-point phonons with their ground state (12 atoms, 45 k-points): 42 s on 16 vCPUs (AMD EPYC).", "r²SCAN DFPT permittivity and Born charges with their ground state (12 atoms, 45 k-points, further k-points of its own for the field's response): 15 s on 16 vCPUs (AMD EPYC).", "Together these used 15 vCPU-minutes."]}}